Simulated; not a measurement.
{"guest": "Ge", "face": "NiAl(110)", "about": "Ge in place of Ni, from the face inwards. That bears on whether it gathers at the face of a growing film of NiAl, or is buried in it. The face was cut from the crystal with a = 2.88 Å, with Al and Ni outermost.", "method": "Plane-wave PAW DFT in VASP 6.6.1, with its usual datasets at 450 eV. rev-vdW-DF2 made the structures, from the proposals of the learned potential PET-MAD. RPBE, BEEF-vdW and r²SCAN+rVV10 are single points on those, with all lengths scaled to each one's own lattice. The face is an ideal one, in a small cell with no other defect, and energies are electronic unless they say otherwise. The slab is Al36Ni36, 10.3 Å thick with its lowest 24 atoms held, in a cell of 0.70 nm² by 23.7 Å. Its k-mesh is 3×3 for structures and 4×4 shifted for energies, which are extrapolated from a Gaussian smearing of 0.2 eV, and have a dipole correction. The slab's runs have no spin, and each state was tested for a magnet from one start in rev-vdW-DF2. Against rev-vdW-DF2's, lengths are +1.3% in RPBE, +0.7% in BEEF-vdW, -0.7% in r²SCAN+rVV10. The guest is counted from solid Ge, and the atom that it replaces from ferromagnetic solid Ni, which needn't be in equilibrium with this compound.", "search": "One Ni atom was replaced in each of 3 of its planes. At each site, PET-MAD relaxed 32 starts up to 1.5 Å off the site, and DFT the lowest one or two that stayed within 2.4 Å of it and left the other atoms on theirs. Any structure in which whole planes of the film had slid was set aside, even if lower, since these values are for the unfaulted film. The guest may be lower between the atoms, on top of the face, or where a neighbour has filled the site, none of which is sought here, and nor is any barrier.", "known_errors": ["Our check against measurements, mostly quoted ones, had only lone atoms in pure metals, with no halogen and only two on a lattice site. It added the interstitials' zero-point energies. For the deepest H's energy against the enthalpy of solution in the bulk, in 14 cases (H), rev-vdW-DF2 was off by a mean 0.11 eV (24% of their mean size), and by 21% in the changes between them, which met our mark. The first figure is 42% in RPBE, 52% in BEEF-vdW and 23% in r²SCAN+rVV10. For the face's state against the deepest, beside the enthalpy of segregation, in 15 cases (C, S, Si and H), rev-vdW-DF2 was off by a mean 0.29 eV (23% of their mean size), and by 56% in the changes between them, which missed our mark. The first figure is 25% in RPBE, 25% in BEEF-vdW and 30% in r²SCAN+rVV10. Those on a lattice site were off by 0.70 eV (50%) and 0.75 eV (79%), against measurements that we had marked beforehand as weak.", "In random samples, the differences between a case's states and tops moved by a mean 0.01 eV (1% of their mean size) and at most 0.10 eV, in 174 cases, with two more k-points each way in rev-vdW-DF2. Lone atoms' formation energies then moved by a mean 0.01 eV (1% of their mean size) and at most 0.14 eV, in 171 cases. The Bader charges' grid wasn't tested.", "Our DFT code, a second code with its own datasets, differed on the energies between states and tops by a mean 0.02 eV (1% of their mean size) and at most 0.14 eV, in 122 cases, and in r²SCAN+rVV10 by a mean 0.02 eV (1% of their mean size) and at most 0.15 eV, in 122 cases. It didn't repeat the formation energies.", "On lattice sites, a larger slab moved those differences in rev-vdW-DF2 by a mean 0.11 eV (13% of their mean size) and at most 0.53 eV, in 18 cases, and the formation energies by a mean 0.09 eV (5% of their mean size) and at most 0.59 eV, in 20 cases.", "Between the atoms, a larger slab moved those differences in rev-vdW-DF2 by a mean 0.08 eV (4% of their mean size) and at most 0.37 eV, in 9 cases, and the formation energies by a mean 0.05 eV (4% of their mean size) and at most 0.20 eV, in 9 cases.", "With three times the starts, on the same potential, 1 of 119 states and 1 of 15 tops were new or over 0.05 eV lower."], "sites": [{"site_under_the_outermost_atoms_Å": 0.2, "the_guest_lies": "beside or over the vacancy, rather than in it", "formation_energy_eV": {"rev-vdW-DF2": 0.51, "RPBE": 0.55, "BEEF-vdW": 0.57, "r²SCAN+rVV10": 0.52, "range": "0.06 eV, 11% of their mean size", "signs": "agree"}, "energy_over_that_at_4.2_Å_eV": {"rev-vdW-DF2": -1.95, "RPBE": -1.85, "BEEF-vdW": -1.92, "r²SCAN+rVV10": -2.06, "range": "0.21 eV, 11% of their mean size", "signs": "agree"}, "in_rev-vdW-DF2": {"move_off_the_site_Å": 0.82, "height_over_the_clean_face's_outermost_atoms_Å": 0.63, "nearest_neighbours_Å": {"Al": [2.65, 2.66, 2.67, 2.68, 3.04, 3.06], "Ni": [2.94, 2.98]}, "bader_charge_e": -0.95, "largest_move_of_a_film_atom_Å": 0.12, "it_and_its_neighbours_Å": "Ge 0.00 0.00 0.63; Al 1.51 2.07 -0.03; Al -1.50 -2.10 -0.03; Al -2.50 0.64 -0.05; Al 2.50 -0.68 -0.05; Ni -0.95 2.66 -0.17; Ni 0.96 -2.71 -0.17; Al -0.47 1.30 -2.09; Al 0.48 -1.33 -2.08"}}, {"site_under_the_outermost_atoms_Å": 2.1, "the_guest_lies": "in the site", "formation_energy_eV": {"rev-vdW-DF2": 1.86, "RPBE": 1.88, "BEEF-vdW": 1.96, "r²SCAN+rVV10": 1.98, "range": "0.12 eV, 6% of their mean size", "signs": "agree"}, "energy_over_that_at_4.2_Å_eV": {"rev-vdW-DF2": -0.6, "RPBE": -0.51, "BEEF-vdW": -0.53, "r²SCAN+rVV10": -0.6, "range": "0.09 eV, 16% of their mean size", "signs": "agree"}, "in_rev-vdW-DF2": {"move_off_the_site_Å": 0.32, "height_over_the_clean_face's_outermost_atoms_Å": -1.82, "nearest_neighbours_Å": {"Ni": [2.56, 2.56, 2.84, 2.87], "Al": [2.59, 2.59, 2.61, 2.62, 2.67, 2.68, 2.75, 2.76]}, "bader_charge_e": -1.16, "largest_move_of_a_film_atom_Å": 0.38, "it_and_its_neighbours_Å": "Ge 0.00 0.00 -1.82; Ni 1.85 0.66 -0.18; Ni -1.86 -0.65 -0.18; Al -1.48 -2.10 -2.12; Al 1.47 2.11 -2.12; Al 2.50 -0.69 -2.13; Al -2.50 0.71 -2.12; Al 0.52 -1.47 0.35; Al -0.53 1.48 0.34; Al 0.48 -1.35 -4.18; Al -0.48 1.36 -4.17; Ni 0.95 -2.66 -2.12; Ni -0.96 2.69 -2.12"}}, {"site_under_the_outermost_atoms_Å": 4.2, "the_guest_lies": "in the site", "formation_energy_eV": {"rev-vdW-DF2": 2.46, "RPBE": 2.4, "BEEF-vdW": 2.49, "r²SCAN+rVV10": 2.57, "range": "0.17 eV, 7% of their mean size", "signs": "agree"}, "in_rev-vdW-DF2": {"move_off_the_site_Å": 0.11, "height_over_the_clean_face's_outermost_atoms_Å": -4.04, "nearest_neighbours_Å": {"Al": [2.58, 2.58, 2.61, 2.61, 2.61, 2.61, 2.65, 2.65], "Ni": [2.76, 2.76, 2.87, 2.87, 2.98, 2.98]}, "bader_charge_e": -1.38, "largest_move_of_a_film_atom_Å": 0.22, "it_and_its_neighbours_Å": "Ge 0.00 0.00 -4.04; Al -1.47 -2.12 -4.14; Al 1.47 2.12 -4.14; Al 0.51 -1.44 -1.93; Al -0.51 1.44 -1.93; Al -2.51 0.72 -4.14; Al 2.51 -0.72 -4.14; Al 0.50 -1.39 -6.24; Al -0.50 1.39 -6.24; Ni -1.89 -0.66 -2.14; Ni 1.89 0.66 -2.14; Ni 0.97 -2.70 -4.10; Ni -0.96 2.70 -4.10; Ni -1.93 -0.69 -6.20; Ni 1.93 0.69 -6.20"}}], "doubts": ["Some of these results are doubtful; see the notes after them."], "notes_on_the_results": {"doubts": ["The state at 2.1 Å isn't the lowest that was found. A structure with one of the film's atoms moved by over 1.5 Å lies 0.25 eV lower, in rev-vdW-DF2 on the structures' mesh, and such structures weren't sought for themselves."]}, "run_times": ["rev-vdW-DF2 single points on a crystal at several volumes in VASP, 3 runs (1 to 2 atoms): 356 to 756 s each on 16 vCPUs (AMD EPYC).", "RPBE single points on a crystal at several volumes in VASP, 3 runs (1 to 2 atoms): 28 to 41 s each on 16 vCPUs (AMD EPYC).", "BEEF-vdW single points on a crystal at several volumes in VASP, 3 runs (1 to 2 atoms): 380 to 414 s each on 16 vCPUs (AMD EPYC).", "r²SCAN+rVV10 single points on a crystal at several volumes in VASP, 3 runs (1 to 2 atoms): 86 to 207 s each on 16 vCPUs (AMD EPYC).", "a search with the learned potential PET-MAD, 4 runs (72 atoms): 50 to 113 s each on 16 vCPUs (AMD EPYC).", "rev-vdW-DF2 relaxation of a slab in VASP, with the learned potential PET-MAD choosing the steps, 6 runs (72 atoms): 704 to 1,144 s each on 16 vCPUs (AMD EPYC).", "rev-vdW-DF2 single point on a slab in VASP, with Bader's charges by critic2, 4 runs (72 atoms): 453 to 688 s each on 16 vCPUs (AMD EPYC, Intel Xeon).", "RPBE, BEEF-vdW and r²SCAN+rVV10 single points on a slab in VASP, 4 runs (72 atoms): 2,050 to 5,672 s each on 16 vCPUs (AMD EPYC, Intel Xeon).", "rev-vdW-DF2 test for spin in VASP, 4 runs (72 atoms): 1,270 to 2,420 s each on 16 vCPUs (AMD EPYC)."]}